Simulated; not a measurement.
{"title": "Co-reactant's ligand exchange, on amorphous InGaZnO₄ with 6.9 OH per nm²: first Hf(NEtMe)₄ binds at O–H and loses NEtMe as HNEtMe; and in this step H₂O replaces the grafted group's NEtMe with OH, releasing HNEtMe", "sort": "co-reactant's ligand exchange", "process": "Steps of this sort occur in a co-reactant's half-cycle of atomic layer deposition. These molecules and this surface are one of many combinations that were calculated for comparison, and need not be a working process.", "equation": "O–Hf(NEtMe)₃* + H₂O → O–Hf(NEtMe)₂(OH)* + HNEtMe", "notation": "A star marks what is bound to the surface. The atoms before a grafted atom count the surface's hydrogens that its ligands have taken, and it may be bonded to more. NEtMe is ethylmethylamido.", "surface": "amorphous InGaZnO₄ with 6.9 OH per nm², carrying the product of O–H* + Hf(NEtMe)₄ → O–Hf(NEtMe)₃* + HNEtMe. As first prepared, its Hf atom was bonded to two O of the face's own", "molecules": ["Hf(NEtMe)₄, tetrakis(ethylmethylamido)hafnium (TEMAH)", "H₂O, water", "HNEtMe, ethylmethylamine"], "series": [{"series": "on several surfaces: first Hf(NEtMe)₄ binds at X–H and loses NEtMe as HNEtMe; and in this step H₂O replaces the grafted group's NEtMe with OH, releasing HNEtMe", "what_changes": "the surface", "here": "amorphous InGaZnO₄ with 6.9 OH per nm²"}, {"series": "on amorphous InGaZnO₄ with 6.9 OH per nm²: first M(NEtMe)₄ binds at O–H and loses NEtMe as HNEtMe; and in this step H₂O replaces the grafted group's NEtMe with OH, releasing HNEtMe", "what_changes": "the central atom M", "here": "Hf"}, {"series": "on amorphous InGaZnO₄ with 6.9 OH per nm²: first HfL₄ binds at O–H and loses L as HL; and in this step H₂O replaces the grafted group's L with OH, releasing HL", "what_changes": "the ligand L", "here": "NEtMe"}], "method": {"slab": "The slab was cut from a glass that the learned potential PET-MAD-S 1.6 quenched from the melt, and that r²SCAN+rVV10 relaxed to zero stress. Its lower part is held, and carries three split water molecules. That potential placed the water, and annealed the slab, and r²SCAN+rVV10 then chose among several forms. This is one patch of 1.2 nm² of one glass, whose sites differ from each other and from other patches'. For this record DFT relaxed all but the 49 held atoms of the slab's 141 (Ga₁₂HfIn₁₂Zn₁₂C₉H₃₇N₃O₅₅), in a periodic cell of 10.83 by 10.76 Å at 88° (1.16 nm²) that is 30 Å high.", "dft": "Plane-wave PAW DFT in our DFT code, with a cutoff of 540 eV (around which the plane waves fade out), the Γ point alone, Gaussian smearing of 0.01 eV and a dipole correction. Each gas is one molecule in a box, at the same cutoff. Structures were converged on r²SCAN+rVV10's own forces, to 0.03 eV/Å unless a doubt says otherwise, by our optimiser, in which a learned potential only chooses the next point. Each energy is then a single point with a search for lower electronic states, magnetic ones included. The values in HSE06-D3(BJ), rev-vdW-DF2 and RPBE are such single points on r²SCAN+rVV10's structures, and not those methods' own minima or saddles. RPBE has no dispersion term, so can put a state that dispersion binds, as it does a large adsorbed molecule, far too high.", "search": "Paths were searched with the potential PET-MAD (PET-MAD-S 1.6, learned from r²SCAN without spin), with D3(BJ) added. From 5 choices of reacting atoms it relaxed 266 poses with the bonds half made, tried to climb from 34 of them to saddles, and drove the bonds from 20 other starts, and found 35 paths, repeats included. The choices were of these sorts: at the grafted Hf, with the molecule's hydrogen going straight to the NEtMe; at the grafted Hf, with the molecule's proton passed on by an OH bonded to one In and one Zn; at the grafted Hf, with the molecule's proton passed on by an OH bonded to one Ga. A second learned potential made 149 further searches for saddles and relaxed 200 poses of the adsorbed gas. 5 of the lowest paths were then tried in DFT. The record gives one that runs downhill from the gas if there is one, and otherwise the lowest, preferring those without side reactions. Each saddle has a negative curvature in DFT, and was followed down on both sides. A lower path, or another reaction altogether, may exist. Any barrier between the gas and the path's start wasn't searched for in DFT.", "zero_point_terms": "They are harmonic, from the vibrations of 20 atoms at and around the reacting bonds, with all the others held. Each is for r²SCAN+rVV10's own states, and needn't suit a method whose value is between others.", "warnings": "The optimiser's points go through the program's interface for dynamics, which can warn of a trajectory's energy whenever the search jumps to an unrelated structure. A real change of electronic state at a given structure shows against its single point, and is then listed as a doubt."}, "known_errors": ["This sort of step missed our check against measurements. Against 4 measured apparent activation energies, of silanes with silica's OH and of water with Al–CH₃, with zero-point terms added, r²SCAN+rVV10 was off by 0.27 eV on average (31% of their mean size), and too low in 2. On the same structures the error was 0.26 eV (30%) in HSE06-D3(BJ), 0.28 eV (33%) in rev-vdW-DF2, 0.48 eV (56%) in RPBE. Of 5 differences over 0.3 eV between those cases, r²SCAN+rVV10 had the right sign in 3, and was off by 0.45 eV (55%) on average. One reference was measured in supercritical CO₂, and one is our slope through two measured rates. No barrier of a metal precursor, or on a nitride, was checked. As a rough test of energies, one molecule's ligand exchanges in r²SCAN+rVV10 released this share of a whole cycle's measured heat, which includes the film's condensation: 72% for Al₂O₃.", "In 97 random steps of this kind, searched with one potential, a second search with twice the tries found a path more than 0.1 eV lower, or one with no barrier, in 16, where barriers averaged 0.9 eV. Three slower ones hadn't ended, and neither search can find a mechanism that wasn't among its routes.", "On our structures, mostly of non-metals, VASP's single points repeated 133 of r²SCAN+rVV10's barriers to 0.008 eV on average (1% of their mean size), and 159 reaction energies to 0.012 eV (1%). A finer k-mesh moved such values by under 0.01 eV on average (under 1%), and by 0.17 eV at most.", "Energies are electronic ones, extrapolated to no smearing, with no zero-point, thermal or entropy terms and no spin–orbit coupling. They hold for this slab and coverage, and the slab's size wasn't varied for this case."], "reacting_bonds": {"site_and_mechanism": "at the grafted Hf, with the molecule's hydrogen going straight to the NEtMe", "bonds_to_form": ["H143–N120", "Hf105–O142"], "bonds_to_break": ["O142–H143"], "bonds_free_to_break_or_stay": ["Hf105–N120"]}, "outcome": "Two saddles were found on the path. The path's largest rise is from the path's end to the products apart.", "values": [{"quantity": "barrier", "definition": "The energy of saddle 1 less that of the adsorbed complex. It's the path's largest rise from a minimum to a later saddle. The path itself starts 0.03 eV above the latter, and no barrier between those two was calculated.", "eV": {"r²SCAN+rVV10": 0.54, "HSE06-D3(BJ)": 0.6, "rev-vdW-DF2": 0.56, "RPBE": 0.53}, "agreement": "The slab's 3 methods with dispersion span 0.06 eV, or 11% of r²SCAN+rVV10's value.", "zero_point_term_to_add_eV": {"r²SCAN+rVV10": -0.03}}, {"quantity": "saddle's energy from the gas", "definition": "The energy of saddle 1 less that of the reactants apart. It's negative where the saddle lies below the gas's level.", "eV": {"r²SCAN+rVV10": -0.41, "HSE06-D3(BJ)": -0.3, "rev-vdW-DF2": -0.29, "RPBE": 0.23}, "agreement": "The slab's 3 methods with dispersion agree on the sign, and span 0.12 eV, or 29% of r²SCAN+rVV10's value. RPBE, without dispersion, has the opposite sign to r²SCAN+rVV10.", "zero_point_term_to_add_eV": {"r²SCAN+rVV10": 0.07}}, {"quantity": "reverse barrier", "definition": "The energy of saddle 1 less that of the path's end. It's the largest such rise on the way back from the path's end.", "eV": {"r²SCAN+rVV10": 0.88, "HSE06-D3(BJ)": 0.87, "rev-vdW-DF2": 0.87, "RPBE": 0.95}, "agreement": "The slab's 3 methods with dispersion span 0.01 eV, or 1% of r²SCAN+rVV10's value.", "zero_point_term_to_add_eV": {"r²SCAN+rVV10": -0.08}}, {"quantity": "largest rise", "definition": "Each method's own largest rise from one state to a later one, between the reactants and the products, among the states that it calculated. In r²SCAN+rVV10 it's from the path's end to the products apart.", "eV": {"r²SCAN+rVV10": 1.0, "HSE06-D3(BJ)": 0.92, "rev-vdW-DF2": 0.86, "RPBE": 0.53}, "agreement": "The slab's 3 methods with dispersion span 0.14 eV, or 14% of r²SCAN+rVV10's value.", "zero_point_term_to_add_eV": {"r²SCAN+rVV10": -0.09}}, {"quantity": "adsorption energy", "definition": "The energy of the adsorbed complex less that of the reactants apart. It's negative where the gas binds, before it reacts. Only places near the reacting sites were searched.", "eV": {"r²SCAN+rVV10": -0.95, "HSE06-D3(BJ)": -0.9, "rev-vdW-DF2": -0.85, "RPBE": -0.3}, "agreement": "The slab's 3 methods with dispersion agree on the sign, and span 0.10 eV, or 11% of r²SCAN+rVV10's value. RPBE, without dispersion, has the same sign as r²SCAN+rVV10.", "zero_point_term_to_add_eV": {"r²SCAN+rVV10": 0.1}}, {"quantity": "reaction energy", "definition": "The energy of the products apart less that of the reactants apart. It's negative where the step releases energy. The surface after was relaxed from this path's end, and may not be in its lowest form.", "eV": {"r²SCAN+rVV10": -0.29, "HSE06-D3(BJ)": -0.24, "rev-vdW-DF2": -0.3, "RPBE": -0.96}, "agreement": "The slab's 3 methods with dispersion agree on the sign, and span 0.06 eV, or 21% of r²SCAN+rVV10's value. RPBE, without dispersion, has the same sign as r²SCAN+rVV10.", "zero_point_term_to_add_eV": {"r²SCAN+rVV10": 0.06}}, {"quantity": "reaction energy to the lowest product found", "definition": "The same equation's energy, to the lowest product of a separate search over sites and conformers, which a learned potential proposed and DFT relaxed. No path to that product was calculated. This case's series take this value. Its route or site, before it relaxed: at the grafted Hf, with the molecule's hydrogen going straight to the NEtMe. In it Hf105 is bonded to O142, N120, O82, O69, O79 and N132; O142 is bonded to H144 and Hf105.", "eV": {"r²SCAN+rVV10": -0.78, "HSE06-D3(BJ)": -0.81, "rev-vdW-DF2": -0.8, "RPBE": -1.39}, "agreement": "The slab's 3 methods with dispersion agree on the sign, and span 0.03 eV, or 4% of r²SCAN+rVV10's value. RPBE, without dispersion, has the same sign as r²SCAN+rVV10."}, {"quantity": "reaction energy before anything leaves", "definition": "The energy of the path's end less that of the reactants apart.", "eV": {"r²SCAN+rVV10": -1.29, "HSE06-D3(BJ)": -1.17, "rev-vdW-DF2": -1.16, "RPBE": -0.72}, "agreement": "The slab's 3 methods with dispersion agree on the sign, and span 0.13 eV, or 10% of r²SCAN+rVV10's value. RPBE, without dispersion, has the same sign as r²SCAN+rVV10.", "zero_point_term_to_add_eV": {"r²SCAN+rVV10": 0.15}}, {"quantity": "desorption energy of what leaves", "definition": "The energy of the products apart less that of the path's end. It includes the surface's relaxation afterwards, and no barrier to it was searched for.", "eV": {"r²SCAN+rVV10": 1.0, "HSE06-D3(BJ)": 0.92, "rev-vdW-DF2": 0.86, "RPBE": -0.24}, "agreement": "The slab's 3 methods with dispersion agree on the sign, and span 0.14 eV, or 14% of r²SCAN+rVV10's value. RPBE, without dispersion, has the opposite sign to r²SCAN+rVV10.", "zero_point_term_to_add_eV": {"r²SCAN+rVV10": -0.09}}], "rate_constants": {"about": "log₁₀ of rates in s⁻¹ over one saddle at one site, by harmonic transition-state theory. Each takes its method's energies, and r²SCAN+rVV10's quantum vibrations of the atoms that the zero-point terms cover, with those under 50 cm⁻¹ raised to that. The spread is that of the methods with dispersion. It isn't the whole error, since tunnelling, other paths, anharmonic motion and the other atoms' entropy are left out. None is given where a barrier is too low for the theory, or from a molecule that the method binds by under 3kT. They haven't been checked against measurements, and aren't rates of growth or etching.", "tables": [{"of": "From the gas over saddle 1. It's for a free site and an ideal gas at 1 Torr, and holds while adsorbed molecules mostly desorb again. None is given where they would mostly fill the site. The products lie above this saddle, so the whole step can be far slower.", "rates": [{"celsius": 200, "log10_per_second": {"r²SCAN+rVV10": null, "HSE06-D3(BJ)": 4.9, "rev-vdW-DF2": 4.9, "RPBE": -0.6}}, {"celsius": 300, "log10_per_second": {"r²SCAN+rVV10": null, "HSE06-D3(BJ)": 4.5, "rev-vdW-DF2": 4.5, "RPBE": -0.1}}, {"celsius": 400, "log10_per_second": {"r²SCAN+rVV10": null, "HSE06-D3(BJ)": 4.2, "rev-vdW-DF2": 4.2, "RPBE": 0.3}}]}, {"of": "From the adsorbed complex over saddle 1. The molecule can desorb instead, so this doesn't rank gases by how readily they react. The products lie above this saddle, so the whole step can be far slower.", "rates": [{"celsius": 100, "log10_per_second": {"r²SCAN+rVV10": 5.7, "HSE06-D3(BJ)": 4.9, "rev-vdW-DF2": 5.5, "RPBE": 5.9}, "spread_in_decades": 0.8}, {"celsius": 200, "log10_per_second": {"r²SCAN+rVV10": 7.2, "HSE06-D3(BJ)": 6.6, "rev-vdW-DF2": 7.1, "RPBE": 7.3}, "spread_in_decades": 0.6}, {"celsius": 300, "log10_per_second": {"r²SCAN+rVV10": 8.2, "HSE06-D3(BJ)": 7.7, "rev-vdW-DF2": 8.1, "RPBE": 8.3}, "spread_in_decades": 0.5}, {"celsius": 400, "log10_per_second": {"r²SCAN+rVV10": 8.9, "HSE06-D3(BJ)": 8.5, "rev-vdW-DF2": 8.8, "RPBE": 9.0}, "spread_in_decades": 0.4}]}, {"of": "Backwards from the path's end over saddle 1. The molecule can desorb instead, so this doesn't rank gases by how readily they react.", "rates": [{"celsius": 100, "log10_per_second": {"r²SCAN+rVV10": 2.0, "HSE06-D3(BJ)": 2.1, "rev-vdW-DF2": 2.2, "RPBE": null}, "spread_in_decades": 0.2}, {"celsius": 200, "log10_per_second": {"r²SCAN+rVV10": 4.4, "HSE06-D3(BJ)": 4.5, "rev-vdW-DF2": 4.5, "RPBE": null}, "spread_in_decades": 0.1}, {"celsius": 300, "log10_per_second": {"r²SCAN+rVV10": 5.9, "HSE06-D3(BJ)": 6.0, "rev-vdW-DF2": 6.0, "RPBE": null}, "spread_in_decades": 0.1}, {"celsius": 400, "log10_per_second": {"r²SCAN+rVV10": 7.0, "HSE06-D3(BJ)": 7.1, "rev-vdW-DF2": 7.1, "RPBE": null}, "spread_in_decades": 0.1}]}]}, "notes": ["The search met a form of the surface 0.04 eV below the one that it began from, and energies count from the lower. A state that doesn't share that form may be too high by about as much."], "states": {"about": "All of these are r²SCAN+rVV10's, unless a key names another method. An atom's number is its place in the cell, and a bonded neighbour is any atom within about 1.3 times the sum of the covalent radii, which at a saddle can be a mere contact. Energies count from the surface before the step, with any arriving gas far away. An imaginary wavenumber is from DFT's curvature along a direction that the optimiser's model gave, so its size is a lower limit. Stiff vibrations are the harmonic ones above 1300 cm⁻¹, of the atoms around the reacting bonds alone. A slab's gap and edges are those of the whole thin slab at its k-points, surface states and underside included, so they aren't the material's own. Where a molecule has no bound empty level, its LUMO is a state of its box. The dipole is the whole cell's, and is positive where its positive end is on top.", "in_order": [{"state": "the surface before the step", "is": "a minimum", "lengths_Å": {"Hf105–N120": 2.04}, "bonded_neighbours_Å": {"Hf105": "O82 2.03, O69 2.09, N120 2.04, N108 2.08, N132 2.31", "N120": "C121 1.45, C119 1.46, Hf105 2.04"}, "bader_charges_e": {"Hf105": 2.54, "N120": -1.26}, "gap_eV": {"r²SCAN+rVV10": 1.02, "HSE06-D3(BJ)": 1.92}, "band_edges_from_the_vacuum_eV": {"r²SCAN+rVV10": {"highest_filled": -4.77, "lowest_empty": -3.75}, "HSE06-D3(BJ)": {"highest_filled": -5.38, "lowest_empty": -3.46}}, "dipole_e_Å": -0.21}, {"state": "the arriving gas", "is": "a molecule of H₂O", "lengths_Å": {"O142–H143": 0.96}, "stiff_vibrations_per_cm": [1642, 3811, 3913], "bonded_neighbours_Å": {"O142": "H143 0.96, H144 0.96", "H143": "O142 0.96"}, "bader_charges_e": {"O142": -1.13, "H143": 0.57}, "homo_lumo_gap_eV": {"r²SCAN+rVV10": 7.22, "HSE06-D3(BJ)": 7.97}}, {"state": "the adsorbed complex", "is": "a minimum off the path, the lowest that was found with the gas whole, which may lie at another site", "energy_eV": -0.95, "lengths_Å": {"O142–H143": 0.99, "H143–O66": 1.67, "O142–H104": 1.68}, "bonded_neighbours_Å": {"O66": "H101 0.97, Ga81 1.84", "H104": "O76 1.00", "O142": "H144 0.97, H143 0.99", "H143": "O142 0.99"}, "bader_charges_e": {"O66": -1.27, "H104": 0.65, "O142": -1.24, "H143": 0.64, "sum over the atoms from the gas": -0.01}, "gap_eV": {"r²SCAN+rVV10": 0.93, "HSE06-D3(BJ)": 1.83}, "dipole_e_Å": -0.27}, {"state": "the path's start", "is": "a minimum", "energy_eV": -0.92, "lengths_Å": {"H143–N120": 3.44, "Hf105–O142": 4.39, "O142–H143": 0.96, "Hf105–N120": 2.04}}, {"state": "saddle 1", "is": "a saddle", "energy_eV": -0.41, "lengths_Å": {"H143–N120": 1.93, "Hf105–O142": 2.67, "O142–H143": 0.99, "Hf105–N120": 2.13}, "angles_deg": {"O142–H143–N120": 138, "Hf105–N120–H143": 78, "H143–O142–Hf105": 73, "N120–Hf105–O142": 69}, "imaginary_wavenumber_per_cm": 49, "bonded_neighbours_Å": {"Hf105": "O82 2.02, O69 2.07, O142 2.67, N108 2.08, N120 2.13, N132 2.33", "N120": "C121 1.46, C119 1.47, Hf105 2.13", "O142": "H144 0.97, H143 0.99, Hf105 2.67", "H143": "O142 0.99"}, "bader_charges_e": {"Hf105": 2.59, "N120": -1.27, "O142": -1.22, "H143": 0.6}, "gap_eV": {"r²SCAN+rVV10": 1.11, "HSE06-D3(BJ)": 2.01}, "dipole_e_Å": -0.17}, {"state": "intermediate 1", "is": "a minimum", "energy_eV": -0.43, "lengths_Å": {"H143–N120": 1.86, "Hf105–O142": 2.44, "O142–H143": 1.0, "Hf105–N120": 2.14}}, {"state": "saddle 2", "is": "a saddle", "energy_eV": -0.42, "lengths_Å": {"H143–N120": 1.51, "Hf105–O142": 2.36, "O142–H143": 1.08, "Hf105–N120": 2.2}, "angles_deg": {"O142–H143–N120": 147, "Hf105–N120–H143": 73, "H143–O142–Hf105": 72, "N120–Hf105–O142": 66}, "imaginary_wavenumber_per_cm": 229, "bonded_neighbours_Å": {"Hf105": "O82 2.01, O69 2.07, O142 2.36, N108 2.07, N120 2.20, N132 2.37, H143 2.28", "N120": "C121 1.46, C119 1.47, Hf105 2.20", "O142": "H144 0.97, H143 1.08, Hf105 2.36", "H143": "O142 1.08, Hf105 2.28"}, "bader_charges_e": {"Hf105": 2.61, "N120": -1.25, "O142": -1.24, "H143": 0.58}, "gap_eV": {"r²SCAN+rVV10": 1.18, "HSE06-D3(BJ)": 2.09}, "dipole_e_Å": -0.18}, {"state": "the path's end", "is": "a minimum", "energy_eV": -1.29, "lengths_Å": {"H143–N120": 1.02, "Hf105–O142": 2.02, "O142–H143": 2.29, "Hf105–N120": 2.46}, "bonded_neighbours_Å": {"Hf105": "O82 2.00, O142 2.02, O69 2.04, N108 2.08, N120 2.46, N132 2.57, C107 2.86", "N120": "H143 1.02, C121 1.47, C119 1.49, Hf105 2.46", "O142": "H144 0.96, Hf105 2.02", "H143": "N120 1.02"}, "bader_charges_e": {"Hf105": 2.63, "N120": -1.11, "O142": -1.27, "H143": 0.38}, "gap_eV": {"r²SCAN+rVV10": 1.22, "HSE06-D3(BJ)": 2.13}, "dipole_e_Å": 0.02}, {"state": "the surface after the step", "is": "a minimum", "lengths_Å": {"Hf105–O142": 1.96}, "stiff_vibrations_per_cm": [3841], "bonded_neighbours_Å": {"Hf105": "O142 1.96, O82 2.01, O69 2.08, N108 2.06, N132 2.33, C107 2.74", "O142": "H144 0.96, Hf105 1.96"}, "bader_charges_e": {"Hf105": 2.59, "O142": -1.24}, "gap_eV": {"r²SCAN+rVV10": 1.0, "HSE06-D3(BJ)": 1.92}, "band_edges_from_the_vacuum_eV": {"r²SCAN+rVV10": {"highest_filled": -4.96, "lowest_empty": -3.96}, "HSE06-D3(BJ)": {"highest_filled": -5.59, "lowest_empty": -3.67}}, "dipole_e_Å": -0.34}, {"state": "the leaving gas", "is": "a molecule of C₃H₉N", "lengths_Å": {"H143–N120": 1.01}, "bonded_neighbours_Å": {"N120": "H143 1.01, C121 1.45, C119 1.45", "H143": "N120 1.01"}, "bader_charges_e": {"N120": -1.03, "H143": 0.33}, "homo_lumo_gap_eV": {"r²SCAN+rVV10": 5.15, "HSE06-D3(BJ)": 5.6}}]}, "structures": {"about": "Positions in Å of the reacting groups and the atoms that hold them, with the vacuum along +z. The slab is periodic in its plane, so two bonded atoms may be printed a cell apart. The minima and saddles are r²SCAN+rVV10's.", "the path's start": "O69 -0.25 6.68 17.00; O82 0.67 4.21 17.21; Hf105 -0.30 5.31 18.59; C107 0.00 2.36 19.87; N108 -0.49 3.73 19.92; C118 2.18 8.36 18.93; C119 0.94 7.92 19.70; N120 0.81 6.47 19.85; C121 1.71 5.96 20.88; H122 2.12 7.95 17.92; H123 3.10 8.01 19.41; H124 2.24 9.45 18.85; H125 0.93 8.39 20.70; H126 0.06 8.31 19.17; H127 1.60 4.88 20.97; H128 1.50 6.42 21.85; H129 2.77 6.16 20.65; N132 -2.54 5.87 18.44; O142 3.72 5.78 16.90; H143 3.44 6.34 17.63; H144 4.68 5.96 16.73", "saddle 1": "O69 -0.13 6.75 16.90; O82 0.56 4.19 17.11; Hf105 0.15 5.54 18.56; C107 0.90 2.92 20.03; N108 0.12 4.15 20.11; C118 2.73 9.00 19.39; C119 1.33 8.43 19.14; N120 1.06 7.10 19.68; C121 1.25 7.09 21.12; H122 3.51 8.31 19.06; H123 2.90 9.22 20.44; H124 2.84 9.93 18.82; H125 0.59 9.15 19.53; H126 1.18 8.40 18.05; H127 1.06 6.10 21.53; H128 0.58 7.81 21.62; H129 2.28 7.36 21.41; N132 -2.17 5.83 18.50; O142 2.71 5.81 17.90; H143 2.56 6.34 18.72; H144 2.82 6.48 17.21", "saddle 2": "O69 -0.11 6.75 16.94; O82 0.56 4.21 17.11; Hf105 0.16 5.53 18.58; C107 0.90 3.15 20.15; N108 -0.01 4.29 20.24; C118 2.74 9.06 19.43; C119 1.36 8.51 19.06; N120 1.01 7.23 19.69; C121 0.83 7.40 21.13; H122 3.53 8.34 19.18; H123 2.83 9.30 20.49; H124 2.94 9.97 18.86; H125 0.60 9.27 19.30; H126 1.34 8.38 17.97; H127 0.62 6.44 21.59; H128 0.01 8.09 21.36; H129 1.73 7.80 21.61; N132 -2.19 5.80 18.48; O142 2.52 5.61 18.55; H143 2.17 6.39 19.22; H144 2.90 6.06 17.79", "the path's end": "O69 -0.02 6.78 16.93; O82 0.46 4.15 17.08; Hf105 0.46 5.56 18.49; C107 1.19 3.38 20.21; N108 0.28 4.52 20.28; C118 2.92 9.25 19.45; C119 1.60 8.68 18.95; N120 1.08 7.56 19.79; C121 0.41 8.07 21.00; H122 3.71 8.50 19.40; H123 2.85 9.61 20.48; H124 3.21 10.09 18.82; H125 0.82 9.45 18.92; H126 1.72 8.32 17.93; H127 0.15 7.23 21.64; H128 -0.49 8.60 20.72; H129 1.05 8.75 21.56; N132 -2.10 5.79 18.47; O142 2.48 5.66 18.34; H143 1.89 7.02 20.09; H144 2.97 6.30 17.82"}, "run_times": ["search for the lowest product with the learned potential PET-MAD and D3(BJ), 2 runs (144 to 154 atoms): 986 to 1,246 s each on 16 vCPUs (AMD EPYC).", "first guesses at the step's saddles with the learned potential PET-MAD and D3(BJ), 2 runs (144 to 154 atoms): 1,013 to 1,234 s each on 16 vCPUs (AMD EPYC).", "relaxations with a learned potential, and not DFT, 3 runs (131 to 144 atoms): 41 to 75 s each on one shared H100.", "checks of the proposed structures with the learned potential PET-MAD and D3(BJ), 3 runs (144 to 154 atoms): 80 to 973 s each on 8 vCPUs (AMD EPYC, Intel Xeon).", "r²SCAN+rVV10 relaxation in our DFT code, with the learned potential PET-MAD choosing the steps, 17 runs (105 to 144 atoms): 62 to 269 s each on 16 vCPUs (AMD EPYC, Intel Xeon).", "r²SCAN+rVV10 single point in our DFT code, with a search for lower electronic states, 22 runs (105 to 144 atoms): 76 to 330 s each on 16 vCPUs (AMD EPYC, AMD EPYC 9755, Intel Xeon).", "r²SCAN+rVV10 relaxation of a molecule in our DFT code, with the learned potential PET-MAD choosing the steps (49 atoms): 60 s on 16 vCPUs (AMD EPYC).", "r²SCAN+rVV10 single point of a molecule in our DFT code, with a search for lower electronic states (49 atoms): 68 s on 16 vCPUs (AMD EPYC).", "search for the step's paths with the learned potential PET-MAD and D3(BJ) (144 atoms): 11,857 s on 16 vCPUs (AMD EPYC).", "searches for saddles and their ends with a learned potential, and not DFT, 3 runs (144 atoms): 24 to 693 s each on one shared H100.", "turning groups about their bonds, with no energies: 3 s on 4 vCPUs (AMD EPYC).", "r²SCAN+rVV10 relaxation of a molecule in our DFT code, with the learned potential PET-MAD choosing the steps, 3 runs (3 to 13 atoms): 12 to 25 s each on 8 vCPUs (AMD EPYC).", "r²SCAN+rVV10 single point of a molecule in our DFT code, with a search for lower electronic states, 3 runs (3 to 13 atoms): 15 to 45 s each on 8 vCPUs (AMD EPYC).", "r²SCAN+rVV10 search for saddles and their ends in our DFT code, with the learned potential PET-MAD choosing the steps (144 atoms): 2,491 s on 16 vCPUs (AMD EPYC).", "rev-vdW-DF2 single point in our DFT code, with a search for lower electronic states, 2 runs (131 to 141 atoms): 129 to 189 s each on 16 vCPUs (Intel Xeon).", "RPBE single point in our DFT code, with a search for lower electronic states, 2 runs (131 to 141 atoms): 55 to 78 s each on 16 vCPUs (AMD EPYC 9755, Intel Xeon).", "HSE06-D3(BJ) single point in our DFT code, with a search for lower electronic states, 2 runs (131 to 141 atoms): 17 s each on one H100.", "rev-vdW-DF2 single point of a molecule in our DFT code, with a search for lower electronic states, 2 runs (3 to 13 atoms): 11 to 45 s each on 8 vCPUs (AMD EPYC, Intel Xeon).", "RPBE single point of a molecule in our DFT code, with a search for lower electronic states, 2 runs (3 to 13 atoms): 6 to 28 s each on 8 vCPUs (AMD EPYC, Intel Xeon).", "HSE06-D3(BJ) single point of a molecule in our DFT code, with a search for lower electronic states, 2 runs (3 to 13 atoms): 12 to 58 s each on 8 vCPUs (AMD EPYC, Intel Xeon).", "rev-vdW-DF2 single points on 5 structures in our DFT code, with a search for lower electronic states (144 atoms): 576 s on 16 vCPUs (AMD EPYC).", "RPBE single points on 5 structures in our DFT code, with a search for lower electronic states (144 atoms): 227 s on 16 vCPUs (AMD EPYC).", "HSE06-D3(BJ) single points on 5 structures in our DFT code, with a search for lower electronic states (144 atoms): 81 s on one H100.", "r²SCAN+rVV10 force constants by finite differences in our DFT code, 6 runs (131 to 144 atoms): 444 to 4,128 s each on 16 vCPUs (AMD EPYC, Intel Xeon).", "r²SCAN+rVV10 force constants by finite differences in our DFT code, 2 runs (3 to 13 atoms): 35 to 446 s each on 8 vCPUs (AMD EPYC, AMD EPYC 9755)."]}